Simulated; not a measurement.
{"formula": "FeO", "space_group": "C2/m", "property": "vacancy", "of": {"defect": "O vacancy", "charge": 0}, "method": {"name": "r²SCAN+U (U = 2.5 eV on Fe) supercell, relaxed in a fixed cell", "program": "dft", "known_error": ""}, "notes": ["Only the neutral defect was calculated, though in a crystal with a gap a charged one may cost less.", "The remaining notes are on the crystal's structure and ground state.", "The crystal's structure is within 0.1 Å of space group Immm.", "A real form can lie above another if it is made at high pressure or temperature. DFT can also misrank two forms, as r²SCAN puts rutile above anatase, and hcp Co above bcc.", "In our tests on oxides, the gap in r²SCAN with a U missed measured ones by 0.5 eV on average, and was about as often too wide as too narrow.", "r²SCAN+U can choose the wrong magnetic order, or give one to a crystal that really has none.", "With a U, an order of the d orbitals can distort a crystal far more than it really does."], "caution": "The crystal's structure or ground state is in some doubt; see the notes after the results.", "values": {"formation_energy_with_its_atom_put_in_its_element_eV": null, "element_as": null, "change_of_net_moment_muB": null}, "structure": {"cell": {"a": 5.33, "b": 3.096, "c": 2.956, "beta": 123.14}, "sites": [["Fe", "2a", 0, 0, 0], ["O", "2d", 0, 0.5, 0.5]], "relaxed_in": "r²SCAN+U (U = 2.5 eV on Fe)", "starting_structure": "a measured one from the Crystallography Open Database"}, "ground_state": {"method": "r²SCAN+U", "program": "dft", "energy_above_hull_meV_per_atom": 31, "magnetic_order": "antiferromagnetic", "kind_of_order_is_decided_in_this_method": false}, "notes_on_the_results": {"notes": ["Its energy isn't settled. The crystal itself has a lower form, into which the defect lets it relax. With the atom put back, the supercell of 80 atoms relaxes to 9 meV per atom under the crystal, or 0.72 eV in all. There O has moved furthest, by 0.18 Å, and to within 0.1 Å the space group is C2. In a supercell of 80 atoms that repeats every 10.0 Å, the calculation gave 4.76 eV for the vacancy, against O₂'s fitted energy. The vacancy is set against the supercell relaxed without it, which lies 0.72 eV under the undistorted crystal. A lone vacancy's energy in this crystal may be very different, so nothing here counts as a value. A learned potential (PET-OMat) finds the crystal itself ready to distort, as DFT does, so DFT started from the undistorted crystal. Other minima weren't looked for, and one may be lower.", "The remaining notes are on the crystal's structure and ground state.", "The crystal's relaxation began in space group R-3m with 2 atoms in the primitive cell, and didn't keep that symmetry.", "Another structure of this formula, one from the Materials Project in space group C2/c, lies 14 meV per atom below the crystal.", "The lowest calculated mixture of competing phases rests on the fitted energy of Fe, with which that metal's compounds are usually off by 0.1 eV for each of its atoms, and seldom by over 0.3. Alloys and other metal-rich compounds of Fe are left out in r²SCAN+U, and one of them might lower the mixture.", "The magnetic order is undecided, since a last start reached a state below the one that is given, and no other orders were tried there.", "The magnetic order is in doubt, since the runs that ranked the orders may have filled the orbitals differently.", "Relaxed from bonds that are long and short in turn from ion to ion, which the starting structure's symmetry forbids, the crystal reaches a state with opposed spins that lies 23 meV per Fe below the state that is given, with a gap of about 1.6 eV. That shifts atoms by up to 0.15 Å, and the gain includes any tilts or other moves that come with it. So it would distort, and the values are the undistorted crystal's."]}, "run_times": {"this_property": ["The learned potential PET-OMat, relaxations of a supercell with a vacancy (79 atoms, 1 defect position): 28 s on 16 vCPUs (Intel Xeon).", "r²SCAN+U relaxation in a fixed cell, 5 runs (8 k-points, spin-polarised): from 3.2 min (79 atoms, 8 steps) to 27 min (79 atoms, 37 steps) on 16 vCPUs (AMD EPYC), summing to 56 min.", "r²SCAN+U single point, 2 runs (4 atoms, spin-polarised): 7 s (160 k-points) and 10 s (540 k-points) on 4 vCPUs (AMD EPYC).", "r²SCAN+U single point, 2 runs (3×3×3 k-mesh, spin-polarised): 3.5 min (79 atoms) and 5.3 min (80 atoms) on 16 vCPUs (AMD EPYC).", "Together these used 18 vCPU-hours.", "Its runs, timed or not, include those on the perfect crystal, but not any shared ones behind its element's energy."]}}